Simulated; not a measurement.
{"material": "P4/mmm MnIr(110) on P6₃/mcm Zr₅Ge₃(0001)", "family": "joints between two conductors", "design": {"substrate": "Zr5Ge3", "film": "MnIr", "fit": 1}, "method": "One abrupt interface between two stoichiometric slabs in vacuum, at 0 K, with the film strained to the substrate. Indices are on the axes of each space group's standard setting. Each crystal was relaxed beforehand in r²SCAN+rVV10 in VASP. The learned potential PET-MAD ranked its faces and endings, and with D3 chose the arrangement, and but for magnetic metals and some other magnets set the film's thinning and inner displacements and each slab's far face, which DFT holds as they are. r²SCAN+rVV10 in our DFT code (PAW, 480 eV, dipole correction) relaxed up to 6 Å on each side of the interface, and the same atoms of each slab alone, for up to three pairs of endings. The values are those of the pair with the highest work of separation less the cost of its two cuts, which is the potential's less what the bare slabs gain in DFT.", "check_against_measurements": {"summary": "The works were compared with published values for 30 pairs. The 6 pairs of solid elements, whose values rest on estimated surface energies, were 0.27 J/m² off (root mean square), but the 24 of a metal on a carbide, nitride or boride, mostly measured as liquid drops and then raised by 28% (the median by which the solid metals' calculated surface energies exceed their liquids' measured surface tensions), were 1.3 J/m² too high on average, and their differences hardly beat predicting none (1.15 against 1.26 J/m²). The work functions of 41 faces, nearly all of elements, were 0.31 eV off, and 0.11 eV too low on average. Works between other compounds, and the distance, are unchecked. About a fifth of the library was added after this comparison: most of its magnets, ordered alloys and semimetals, every crystal of over 24 atoms, and those with Pr, Nd or a noble gas.", "properties": {"work of separation": {"bar": "missed, with an error in a change of 1.18 J/m², against a bar of 0.45 and 1.44 for predicting no change", "least_change_taken_as_resolved": "1.45 J/m²"}, "contact potential": {"bar": "missed, with an error in a change of 0.41 eV, against a bar of 0.30 and 0.82 for predicting no change", "least_change_taken_as_resolved": "0.45 eV"}}}, "warnings": ["r²SCAN often makes a magnetic metal's moments too large, as it may MnIr's.", "Nothing tests how far the two crystals would react in time, or whether this interface could be grown. Other faces, endings or oxygen contents can give very different values."], "substrate": {"formula": "Zr5Ge3", "space_group": "P6_3/mcm", "lattice_lengths_A": [8.062, 8.062, 5.594], "face": "(0001)", "cells_in_the_ending": 1, "outer_planes_before_relaxing": "Zr₃Ge₃, Zr₂ at 1.4 Å, Zr₃Ge₃ at 2.8 Å", "on_the_relaxed_bare_face": "each element's outermost atom lies at a depth of 0.0 Å for Ge and 0.2 Å for Zr", "bare_work_function_eV": 4.06}, "film": {"formula": "MnIr", "space_group": "P4/mmm", "lattice_lengths_A": [2.728, 2.728, 3.598], "face": "(110)", "cells_in_the_ending": 1, "outer_planes_before_relaxing": "MnIr, MnIr at 1.9 Å", "on_the_relaxed_bare_face": "each element's outermost atom lies at a depth of 0.0 Å for Mn and 0.2 Å for Ir", "note": "The lattice lengths are the unstrained crystal's, and the bare levels the strained film's.", "bare_work_function_eV": 4.84}, "fit": "4 cells of MnIr(110) on 1 of Zr₅Ge₃(0001), with [1-12] along [11-20], in 56.3 Å² and 88 atoms; the film is strained by +4.5% and −3.0% in the plane and −0.8% along its normal", "values": {"work_of_separation_J_per_m2": 4.03, "shortest_distance_across_A": 2.44, "contact_potential_eV": 0.78}, "standard_errors": {}, "definitions": {"work_of_separation_J_per_m2": "The energy to part the interface into two relaxed slabs, with the film still strained.", "shortest_distance_across_A": "The shortest distance between an atom of the substrate and one of the film.", "contact_potential_eV": "The film's work function less the substrate's, on the bare faces that join."}, "search": ["the learned potential PET-MAD, with D3's dispersion, relaxed 30 placings of 3 pairs of endings, and has a work of separation of 4.30 J/m² for this one", "Zr₅Ge₃ ends, before relaxing and in one cell of its face, in Zr₃Ge₃, Zr₂ at 1.4 Å, Zr₃Ge₃ at 2.8 Å", "MnIr ends, before relaxing and in one cell of its face, in MnIr, MnIr at 1.9 Å", "MnIr's (110) is (100) on the fcc-like axes that are often used for it", "the potential has no spin, and was given V in place of Mn", "in the search, magnetic MnIr kept its bulk's structure throughout"], "other_endings": ["in the same DFT with Zr₅Ge₃ ending in Zr, Zr₃Ge₃ at 1.4 Å, Zr₂ at 2.8 Å (the cut goes through a plane of Zr₂, and leaves it partly filled, with Zr), which ranks 0.21 J/m² behind: contact potential +1.74 eV and work of separation 3.85 J/m², with a bare work function of 3.10 eV for Zr₅Ge₃ and Mn–Zr nearest across (its joined cell's furthest atom, of Ir, moved 0.89 Å)", "in the same DFT with Zr₅Ge₃ ending in Zr₂, Zr₃Ge₃ at 1.4 Å, Zr₂ at 2.8 Å, which ranks 0.29 J/m² behind: contact potential +1.87 eV and work of separation 3.76 J/m², with a bare work function of 2.97 eV for Zr₅Ge₃ and Ir–Zr nearest across (its joined cell's furthest atom, of Zr, moved 0.76 Å)"], "bonding": "shortest distance across 2.44 Å (Ir–Ge, the film's atom first); contacts within 1.17 times their covalent radii and 0.7 Å of both atoms' shortest: Ir–Ge 10.7 per nm² at 2.44–2.99 Å, Mn–Ge 10.7 per nm² at 2.54–3.00 Å, Ir–Zr 7.1 per nm² at 2.76–2.81 Å, Mn–Zr 14.2 per nm² at 2.87–3.33 Å", "magnetism": ["bulk MnIr is antiferromagnetic, with 3.4 µB on Mn, which came lowest from 6 collinear starts in VASP's r²SCAN before it was relaxed, by 252 meV for each magnetic atom; longer and non-collinear orders weren't tried, and the real crystal's may differ", "in our DFT code's spheres, which differ from VASP's, its magnetic atoms nearest the interface have 3.4 to 3.6 µB on Mn, against 4.0 µB on Mn at the bare face; inside the slab they have 3.4 µB on Mn", "MnIr's cells are counted as magnetic ones, and its slab's moments needn't cancel", "with spins started as in the bulk, the joined cell has 1.8 µB, and its parts 0.7"], "moments_of_the_structures_atoms_bohr_magnetons": [0.42, 0.42, -0.05, -0.06, -0.05, -0.02, -0.02, -0.02, 0.05, 0.05, 0.0, 0.0, 0.01, 0.0, 0.0, 0.0, -0.1, -0.1, -0.0, -0.0, 0.0, -0.0, -0.0, 0.0, 0.12, 0.12, 0.01, 0.01, 0.04, -0.0, -0.0, -0.0, 0.06, 0.06, -0.1, -0.1, -0.27, -0.01, -0.01, -0.03, 0.15, -3.85, 3.5, 0.1, 0.06, -3.38, 3.46, -0.08, -0.04, -3.41, 3.45, -0.02, 0.15, -3.85, 3.5, 0.11, 0.07, -3.37, 3.46, -0.07, -0.01, -3.49, 3.59, 0.08, 0.15, -3.85, 3.5, 0.1, 0.06, -3.37, 3.46, -0.08, -0.04, -3.49, 3.59, -0.02, 0.15, -3.85, 3.5, 0.11, 0.07, -3.37, 3.47, -0.07, -0.01, -3.5, 3.54, 0.08], "structure": {"cell_A": [[8.062, 0.0, 0.0], [-4.031, 6.982, 0.0], [0.0, 0.0, 38.4]], "symbols": "Zr Zr Zr Zr Zr Ge Ge Ge Zr Zr Zr Zr Zr Ge Ge Ge Zr Zr Zr Zr Zr Ge Ge Ge Zr Zr Zr Zr Zr Ge Ge Ge Zr Zr Zr Zr Zr Ge Ge Ge Ir Mn Mn Ir Ir Mn Mn Ir Ir Mn Mn Ir Ir Mn Mn Ir Ir Mn Mn Ir Ir Mn Mn Ir Ir Mn Mn Ir Ir Mn Mn Ir Ir Mn Mn Ir Ir Mn Mn Ir Ir Mn Mn Ir Ir Mn Mn Ir", "substrate_atoms": 40, "positions_from_the_learned_potential_A": [[0.0, 4.65, 7.17], [4.03, 2.33, 7.17], [-1.01, 1.75, 8.71], [2.01, 0.0, 8.71], [3.02, 5.23, 8.71], [-2.44, 4.23, 8.4], [4.88, 0.0, 8.4], [1.59, 2.75, 8.4], [4.03, 2.33, 9.92], [0.0, 4.65, 9.92], [5.05, 5.2, 11.31], [6.01, 0.0, 11.32], [1.03, 1.78, 11.32], [6.49, 2.72, 11.32], [-0.89, 6.98, 11.32], [2.46, 4.26, 11.32], [-0.0, 4.65, 12.73], [4.03, 2.33, 12.73], [7.04, 1.77, 14.13], [-1.98, 6.98, 14.13], [3.01, 5.21, 14.13], [-2.47, 4.27, 14.13], [4.94, 0.0, 14.13], [1.56, 2.71, 14.13], [4.03, 2.33, 15.56], [0.01, 4.65, 15.56], [-3.0, 5.21, 16.85], [6.01, 0.01, 16.85], [1.02, 1.77, 16.93], [-1.58, 2.75, 16.91], [3.17, 0.01, 16.91], [2.47, 4.27, 16.9], [0.18, 4.57, 18.59], [3.86, 2.44, 18.6], [6.98, 1.6, 19.44], [-2.11, 6.85, 19.44], [3.19, 5.54, 19.46], [-2.28, 4.12, 19.55], [4.71, 0.08, 19.55], [1.44, 2.5, 19.84], [6.89, 1.46, 31.23], [3.36, 5.83, 31.23], [0.34, 0.59, 29.32], [1.85, 6.7, 29.32], [6.89, 1.46, 27.41], [3.36, 5.83, 27.41], [0.34, 0.59, 25.49], [1.85, 6.7, 25.49], [6.89, 1.46, 23.58], [3.36, 5.83, 23.58], [0.34, 0.59, 21.67], [1.85, 6.7, 21.67], [3.87, 3.21, 31.23], [4.37, 0.59, 31.23], [5.38, 2.34, 29.32], [2.86, 1.46, 29.32], [3.87, 3.21, 27.41], [4.37, 0.59, 27.41], [5.38, 2.34, 25.49], [2.86, 1.46, 25.49], [3.87, 3.21, 23.58], [4.37, 0.59, 23.58], [5.38, 2.34, 21.67], [2.86, 1.46, 21.67], [-2.18, 6.7, 31.23], [-1.67, 4.08, 31.23], [-0.67, 5.83, 29.32], [4.88, 4.95, 29.32], [-2.18, 6.7, 27.41], [-1.67, 4.08, 27.41], [-0.67, 5.83, 25.49], [4.88, 4.95, 25.49], [-2.18, 6.7, 23.58], [-1.67, 4.08, 23.58], [-0.67, 5.83, 21.67], [4.88, 4.95, 21.67], [0.85, 4.95, 31.23], [1.35, 2.34, 31.23], [2.36, 4.08, 29.32], [-0.16, 3.21, 29.32], [0.85, 4.95, 27.41], [1.35, 2.34, 27.41], [2.36, 4.08, 25.49], [-0.16, 3.21, 25.49], [0.85, 4.95, 23.58], [1.35, 2.34, 23.58], [2.36, 4.08, 21.67], [-0.16, 3.21, 21.67]], "relaxed_positions_A": [[0.0, 4.65, 7.17], [4.03, 2.33, 7.17], [-1.01, 1.75, 8.71], [2.01, 0.0, 8.71], [3.02, 5.23, 8.71], [-2.44, 4.23, 8.4], [4.88, 0.0, 8.4], [1.59, 2.75, 8.4], [4.03, 2.33, 9.92], [0.0, 4.65, 9.92], [5.05, 5.2, 11.31], [6.01, 0.0, 11.32], [1.03, 1.78, 11.32], [6.49, 2.72, 11.32], [-0.89, 6.98, 11.32], [2.46, 4.26, 11.32], [0.0, 4.65, 12.73], [4.03, 2.33, 12.73], [7.04, 1.77, 14.13], [-1.98, 6.98, 14.13], [3.01, 5.21, 14.13], [-2.47, 4.27, 14.13], [4.94, 0.0, 14.13], [1.56, 2.71, 14.13], [4.03, 2.33, 15.58], [-0.0, 4.65, 15.58], [-2.99, 5.22, 16.89], [6.01, 0.02, 16.89], [1.0, 1.74, 16.96], [-1.58, 2.75, 16.92], [3.17, 0.01, 16.92], [2.46, 4.26, 16.91], [0.15, 4.59, 18.61], [3.9, 2.43, 18.61], [6.98, 1.6, 19.46], [-2.1, 6.85, 19.46], [3.19, 5.53, 19.5], [-2.29, 4.13, 19.66], [4.72, 0.09, 19.66], [1.46, 2.53, 19.86], [6.85, 1.4, 31.33], [3.33, 5.76, 31.33], [0.3, 0.53, 29.41], [1.82, 6.64, 29.41], [6.85, 1.4, 27.5], [3.33, 5.76, 27.5], [0.31, 0.53, 25.54], [1.81, 6.65, 25.58], [6.83, 1.42, 23.6], [3.33, 5.77, 23.71], [0.29, 0.51, 21.73], [1.88, 6.6, 21.74], [3.83, 3.14, 31.33], [4.33, 0.53, 31.33], [5.34, 2.27, 29.41], [2.82, 1.4, 29.41], [3.83, 3.14, 27.5], [4.33, 0.53, 27.5], [5.34, 2.28, 25.56], [2.82, 1.4, 25.57], [3.83, 3.15, 23.62], [4.32, 0.53, 23.63], [5.26, 2.26, 21.65], [2.83, 1.33, 21.61], [-2.22, 6.64, 31.33], [-1.71, 4.02, 31.33], [-0.7, 5.76, 29.41], [4.84, 4.89, 29.41], [-2.22, 6.64, 27.5], [-1.71, 4.02, 27.5], [-0.7, 5.77, 25.56], [4.85, 4.89, 25.58], [-2.19, 6.62, 23.6], [-1.7, 4.01, 23.63], [-0.67, 5.68, 21.65], [4.78, 4.93, 21.74], [0.81, 4.89, 31.33], [1.31, 2.27, 31.33], [2.32, 4.02, 29.41], [-0.2, 3.14, 29.41], [0.81, 4.89, 27.5], [1.31, 2.27, 27.5], [2.32, 4.02, 25.57], [-0.19, 3.14, 25.57], [0.82, 4.9, 23.62], [1.3, 2.26, 23.59], [2.31, 3.99, 21.76], [-0.26, 3.12, 21.61]], "largest_force_eV_per_A": 0.052}, "run_times": ["structure search with the learned potential PET-MAD and D3 (88 atoms): 146 s on 16 vCPUs (AMD EPYC).", "r²SCAN+rVV10 relaxation of a slab in our DFT code, 4 runs (88 atoms): 824 to 4,828 s each on 16 vCPUs (AMD EPYC).", "r²SCAN+rVV10 single point of a slab in our DFT code, 3 runs (88 atoms): 499 to 811 s each on 60 vCPUs (Intel Xeon).", "r²SCAN+rVV10 relaxation of a slab in our DFT code, 6 runs (40 to 88 atoms): 39 to 2,417 s each on 16 vCPUs (AMD EPYC, Intel Xeon).", "r²SCAN+rVV10 single point of a slab in our DFT code, 4 runs (40 to 48 atoms): 78 to 231 s each on 16 vCPUs (AMD EPYC, Intel Xeon)."]}